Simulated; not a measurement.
{"material": "amorphous Ta₅₀Y₅₀ oxide", "nominal_atomic_percent": {"O": 66.67, "Ta": 16.67, "Y": 16.67}, "how_its_cells_were_made": "The learned potential PET-MAD-S 1.6 cooled 6 melts of about 102 atoms (starting temperature 4100 to 4400 K) at 89 to 98 K/ps, with its pressure corrected to DFT's, to 45% of their starting temperature, and then to 300 K in a few ps. VASP, in r²SCAN+rVV10 without spin, then relaxed each glass's atoms and volume at 0 K. Springs kept the hot anions from pairing. So fast a quench leaves more disorder than a real glass has, and the composition may really crystallise or unmix.", "cell": "Number 2 of 6. One cell's values scatter about the glass's.", "atoms_in_the_cell": {"O": 68, "Ta": 17, "Y": 17}, "structure": {"method": "A learned potential's quench, last relaxed in r²SCAN+rVV10 by our DFT code.", "cubic_cell_side_angstrom": 11.032, "positions_angstrom": {"O": [[2.41, 2.14, 0.7], [8.04, 3.92, 1.23], [6.18, 6.99, 6.56], [5.06, 4.15, 6.34], [10.39, 9.06, 9.27], [10.8, 8.19, 6.81], [3.99, 4.64, 8.86], [3.36, 1.58, 3.51], [1.78, 0.03, 9.84], [1.19, 6.18, 8.54], [7.83, 6.81, 2.45], [3.92, 9.83, 3.5], [9.36, 2.62, 6.49], [7.98, 9.31, 8.87], [3.77, 9.35, 6.96], [7.46, 0.34, 10.33], [9.07, 0.16, 6.75], [5.73, 4.73, 0.35], [8.71, 8.87, 4.04], [4.95, 7.49, 8.84], [7.81, 7.11, 10.7], [8.54, 9.58, 0.97], [6.72, 4.6, 3.59], [2.34, 8.69, 9.2], [10.55, 2.19, 1.09], [9.0, 3.61, 8.83], [6.44, 9.37, 2.63], [6.44, 4.85, 8.41], [0.36, 7.47, 10.97], [8.2, 8.53, 6.47], [0.71, 1.65, 5.01], [9.92, 6.61, 4.79], [4.21, 4.12, 2.38], [0.8, 2.08, 7.83], [8.12, 4.86, 5.95], [5.4, 7.2, 4.21], [5.45, 7.86, 0.94], [10.47, 10.32, 4.86], [2.18, 5.69, 0.42], [5.08, 10.61, 9.17], [8.18, 0.65, 3.86], [9.4, 3.49, 3.54], [0.12, 4.67, 6.64], [5.69, 2.23, 4.29], [4.32, 2.11, 9.82], [2.7, 3.68, 5.19], [1.49, 3.86, 9.78], [9.84, 0.73, 9.37], [1.06, 0.25, 2.71], [10.75, 10.45, 0.36], [5.93, 1.97, 1.39], [3.51, 7.0, 2.49], [6.38, 2.08, 7.07], [4.88, 10.73, 0.79], [10.7, 5.52, 2.22], [3.65, 2.43, 7.46], [0.99, 3.49, 2.77], [6.65, 2.61, 9.66], [1.56, 8.55, 5.0], [1.68, 6.1, 4.05], [2.39, 8.99, 0.81], [10.12, 4.8, 10.82], [9.15, 6.25, 8.25], [6.43, 10.35, 5.54], [3.35, 6.17, 6.64], [3.7, 0.7, 5.82], [11.01, 8.6, 2.81], [1.23, 10.67, 6.84]], "Ta": [[7.38, 8.02, 1.22], [4.14, 2.48, 5.45], [0.7, 5.68, 10.26], [1.12, 9.33, 10.53], [9.31, 8.1, 7.93], [10.72, 8.32, 4.67], [5.35, 3.16, 8.29], [8.25, 10.32, 5.2], [4.8, 8.3, 2.86], [9.9, 3.88, 1.74], [6.04, 3.85, 1.98], [9.08, 10.25, 10.22], [5.63, 0.92, 10.62], [9.41, 4.5, 7.23], [5.03, 6.04, 7.64], [10.98, 1.01, 6.51], [1.85, 1.92, 2.44]], "Y": [[1.37, 7.05, 2.06], [8.17, 1.66, 8.31], [4.21, 8.89, 10.47], [3.5, 4.03, 0.03], [5.86, 9.13, 7.34], [2.17, 10.64, 4.66], [7.61, 6.66, 4.65], [2.07, 7.96, 7.13], [3.09, 0.22, 7.99], [0.61, 1.84, 10.2], [7.79, 4.94, 10.27], [7.71, 2.93, 4.86], [0.19, 4.69, 4.4], [10.01, 10.59, 2.52], [5.51, 0.36, 3.06], [2.1, 4.16, 7.6], [3.71, 5.56, 4.24]]}}, "density": {"method": "The volume that VASP's r²SCAN+rVV10 gave after the learned potential's quench.", "known_error": "It was 4% from the measured density (root mean square) in 45 oxide glasses and dense films.", "g_per_cm3": 7.02}, "thermal_conductivity": {"method": "Calculated by the harmonic theory of Allen and Feldman, in r²SCAN+rVV10 without spin, by our plane-wave PAW DFT code. That relaxed the cell's atoms again at its volume, to 0.003 eV/Å, and found its force constants by perturbation theory, at 500 eV and Γ. They were interpolated to 4×4×4 wavevectors, with the long-ranged forces of the Born charges. A mode's diffusivity sums its couplings to the others by the heat flux, and we gave that sum's delta function a Gaussian's standard deviation of 1 meV, which is four spacings of the lower half of the modes. The modes have Bose–Einstein statistics, and the structure is frozen at every temperature. Anharmonicity, the long free paths of sound waves, any electrons' heat and a film's interfaces are left out.", "known_error": "It usually reads low, and it failed its check on films. For about 55 bulk oxide glasses at room temperature, it gave a median 0.8 of the measured value, and 0.65 to 1.1 for eight in ten. About a quarter of those were measured as diffusivities, which we multiplied by our own heat capacities. For 19 oxide and nitride films the median was 0.8 too, but that range was 0.5 to 1.6, and it predicted the changes between one laboratory's films no better than assuming none. In–Zn and In–Ga–Zn oxides read 0.45 to 0.75, and no oxide of Hf or Zr could be checked. Other temperatures are nearly unchecked, and the cold values can be much lower still, as Si₃N₄'s was at 100 K.", "cautions": ["Some of these results are doubtful; see the notes after them."], "at_300_k_w_per_m_k": 0.788, "along_x_y_and_z_at_300_k_w_per_m_k": [0.791, 0.797, 0.776], "by_temperature_w_per_m_k": {"100 K": 0.418, "150 K": 0.563, "200 K": 0.664, "250 K": 0.737, "300 K": 0.788, "400 K": 0.852, "500 K": 0.888, "600 K": 0.909}, "notes_on_the_results": {"cautions": ["In this cell, some interpolated modes away from Γ are imaginary, and are left out."]}}, "dielectric_response": {"method": "Perturbation theory in r²SCAN+rVV10 by our DFT code, on a shifted 2×2×2 mesh, with the ions' part from the harmonic modes at Γ. One soft mode can dominate that part in a cell.", "known_error": "These weren't themselves checked against measurements. In 356 oxide cells both constants were a median 2% above those of a method in VASP, whose static constant erred by about 25% against measured oxides. That one was 1.6 to 1.8 times too high for five of nine films with much La or Zr, and only 0.4 to 0.6 of the four highest measured constants, those of Nb₂O₅, SrTa₂O₆, LaLuO₃ and a bismuth borate.", "electronic_dielectric_constant": 4.14, "static_dielectric_constant": 25.1, "mean_born_charges_e": {"O": -2.33, "Ta": 5.34, "Y": 4.0}}, "run_times": ["r²SCAN+rVV10 relaxation, perturbation theory with a field and Allen–Feldman sums in our DFT code (102 atoms): 590 s on 16 vCPUs (AMD EPYC)."]}